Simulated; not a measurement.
{"formula": "Ag2S", "space_group": "Cmcm", "property": "electric field gradients and quadrupole couplings", "method": {"name": "r²SCAN", "program": "dft", "known_error": "In our tests on 74 crystals, 83 quadrupole couplings of various elements lay typically 10% from the measured ones, and within 25% four times in five, though small ones can be far off."}, "notes": ["The gradients are for atoms at rest. Vzz is the tensor's principal value of largest size. A coupling is the size of eQVzz/h, for the isotope's tabulated quadrupole moment Q (Stone, IAEA, INDC(NDS)-0833, 2021). A site's number counts its element's sites in the structure's order.", "The remaining notes are on the crystal's structure and ground state.", "r²SCAN puts Cu's and Ag's filled d levels too high, so such a compound's gap is typically 0.6 to 1.1 eV too narrow, and can close."], "caution": "Some of these results are doubtful; see the notes after them.", "structure": {"cell": {"a": 4.761, "b": 6.962, "c": 7.379}, "sites": [["Ag", "4a", 0, 0, 0], ["Ag", "4c", 0, 0.3869, 0.25], ["S", "4c", 0, 0.775, 0.25]], "relaxed_in": "r²SCAN", "starting_structure": "a calculated one from the Materials Project"}, "values": {"sites": {"Ag1": {"Vzz_1e21_V_per_m2": -18.1, "asymmetry": 0.01}, "Ag2": {"Vzz_1e21_V_per_m2": 12.5, "asymmetry": 0.87}, "S": {"Vzz_1e21_V_per_m2": -1.47, "asymmetry": 0.2, "Vzz_axis": "along c", "isotope": "33S", "quadrupole_coupling_size_MHz": 2.46, "highest_NQR_line_MHz": 1.24}}}, "ground_state": {"method": "r²SCAN", "program": "dft", "energy_above_hull_meV_per_atom": 0, "magnetic_order": "none"}, "notes_on_the_results": {"notes": ["By Löwdin's projections, S's p orbital along the axis of Vzz holds 1.66 electrons, and the two across it 1.64 each on average. These counts move charge from anions to cations, so they compare only between sites with like neighbours, and to about 0.03 electron. In our tests an imbalance of under 0.2 electron followed the gradient poorly.", "Where the asymmetry is near 1, Vzz's sign and axis say little.", "The remaining notes are on the crystal's structure and ground state.", "The crystal's relaxation began in space group P2_1/c with 12 atoms in the primitive cell, and ended within 0.03 Å of the higher symmetry of space group Cmcm.", "Only estimates put some other structures of this formula higher, so one may still be lower. They rest partly on a stored DFT result in the DFT code's r²SCAN+rVV10, shifted by a fit to the scale of the DFT code's r²SCAN, and partly on a structure that a learned potential relaxed, and DFT didn't."]}, "run_times": {"this_property": ["r²SCAN single point with electric field gradients (6 atoms, 405 k-points): 7 s on 4 vCPUs (AMD EPYC).", "r²SCAN single point (6 atoms, 405 k-points): 12 s on 4 vCPUs (AMD EPYC).", "Together these used 76 vCPU-seconds."]}}